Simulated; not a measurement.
{"formula": "Ti5Nb", "space_group": "Amm2", "property": "electric field gradients and quadrupole couplings", "method": {"name": "r²SCAN", "program": "dft", "known_error": "In our tests on 74 crystals, none a known magnet or with a U, 83 quadrupole couplings lay typically 10% from the measured ones, but small ones can be far off, and in four salts with nearly degenerate d orbitals Fe's Mössbauer splittings were mostly 1.6 to 3 times too large."}, "notes": ["The gradients are for atoms at rest. Vzz is the tensor's principal value of largest size. A coupling is the size of eQVzz/h, for the isotope's tabulated quadrupole moment Q (Stone, IAEA, INDC(NDS)-0833, 2021). A site's number counts its element's sites in the structure's order.", "The gradients are those of the magnetic state, whose order, uneven filling of the orbitals or slight distortion can give a site a gradient or an asymmetry that the structure's symmetry forbids. Where it makes a site's atoms differ, the largest is given. An NQR line leaves out the hyperfine field of that order, which would split it."], "caution": "Some of these results are doubtful; see the notes after them.", "values": {"sites": {"Ti1": {"Vzz_1e21_V_per_m2": -0.58, "asymmetry": 0.8, "isotope": "49Ti", "quadrupole_coupling_size_MHz": 3.49, "highest_NQR_line_MHz": 0.697}, "Ti2": {"Vzz_1e21_V_per_m2": 2.31, "asymmetry": 0.81, "isotope": "49Ti", "quadrupole_coupling_size_MHz": 13.8, "highest_NQR_line_MHz": 2.74}, "Ti3": {"Vzz_1e21_V_per_m2": 2.03, "asymmetry": 0.85, "isotope": "49Ti", "quadrupole_coupling_size_MHz": 12.1, "highest_NQR_line_MHz": 2.39}, "Ti4": {"Vzz_1e21_V_per_m2": 2.87, "asymmetry": 0.76, "isotope": "49Ti", "quadrupole_coupling_size_MHz": 17.1, "highest_NQR_line_MHz": 3.44}, "Ti5": {"Vzz_1e21_V_per_m2": 2.91, "asymmetry": 0.38, "isotope": "49Ti", "quadrupole_coupling_size_MHz": 17.4, "highest_NQR_line_MHz": 3.67}, "Nb": {"Vzz_1e21_V_per_m2": 6.59, "asymmetry": 0.25, "Vzz_axis": "along a", "isotope": "93Nb", "quadrupole_coupling_size_MHz": 51.0, "highest_NQR_line_MHz": 8.46}}}, "structure": {"cell": {"a": 4.449, "b": 3.293, "c": 14.373}, "sites": [["Ti", "2a", 0, 0, 0], ["Ti", "2a", 0, 0, 0.331], ["Ti", "2a", 0, 0, 0.664], ["Ti", "2b", 0.5, 0, 0.1943], ["Ti", "2b", 0.5, 0, 0.8627], ["Nb", "2b", 0.5, 0, 0.5263]], "relaxed_in": "r²SCAN", "starting_structure": "a calculated one from the Alexandria database"}, "ground_state": {"method": "r²SCAN", "program": "dft", "energy_above_hull_meV_per_atom": 66, "magnetic_order": "antiferromagnetic"}, "notes_on_the_results": {"notes": ["By Löwdin's projections, Nb's d orbitals hold 4.62 electrons, and dxy + dx²−y² − (dxz + dyz)/2 − dz² is −0.01, with z along the axis of Vzz. These counts move charge from anions to cations, so they compare only between sites with like neighbours, and to about 0.03 electron. A positive imbalance makes Vzz more positive, but uneven p orbitals, which aren't counted, often outweigh it.", "At Ti1, Ti2, Ti3, Ti4 and Ti5, a coarser mesh of k-points may change the gradient by up to a quarter, or by 0.04 × 10²¹ V/m² where it is small.", "Where the asymmetry is near 1, Vzz's sign and axis say little.", "The remaining notes are on the crystal's structure and ground state.", "Started from a learned potential's guess instead, DFT relaxes the crystal into another form, with space group Amm2 and 17.50 Å³ per atom, which is 7 meV per atom lower, and which the energy above the hull doesn't count.", "Only some starts reach its moments, and DFT often gives such a metal moments that the real one lacks, so this one's may not be real.", "In its magnetic order, a distortion strains the crystal by up to 0.3% and shifts atoms by up to 0.03 Å, which is averaged out in the structure that is given."]}, "run_times": {"this_property": ["r²SCAN single point with electric field gradients, 2 runs (12 atoms, spin-polarised): 78 s (420 k-points) and 2.9 min (840 k-points) on 16 vCPUs (AMD EPYC).", "r²SCAN single point (12 atoms, 480 k-points, spin-polarised): 2.1 min on 16 vCPUs (AMD EPYC).", "Together these used 1.7 vCPU-hours."]}}